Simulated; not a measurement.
{"film": "amorphous In–Zn oxide (In:Zn = 1:5)", "defect": "one added H", "method": "Plane-wave PAW DFT in VASP 6.6.1, with the potentials In_d, Ga_d_GW, Zn, O and H, at 450 eV, in a periodic amorphous cell of about 72 metal atoms, made self-consistent at the one k-point (¼, ¼, ¼). Each run begins with a rough one in PBEsol, which in a charged cell gives a BRMIX warning, as it starts from neutral atoms. Every run is a single point at a structure that r²SCAN relaxed in our DFT code, in a cell that a learned potential had quenched. A defect's structure is a minimum from a search about one site. It needn't be the lowest there, nor its charge the stable one. The cell has one defect for about 100 O, and a uniform background cancels any charge. Its O are matched to the perfect film's by the least movement, which also names any vacant site, and a distance from the defect is from the nearest of that site and its H. r²SCAN and LAK are meta-GGAs, and HSE06 is a screened hybrid. A shift is a core electron's binding energy, as XPS sees it, less its element's mean in the perfect cell. An initial-state shift has no hole, and is that of the depth of r²SCAN's 1s level, for the metals too. A shift with the hole comes from the cost in total energy of taking an electron from one atom's O 1s, In 3d, Ga 2p or Zn 2p shell and out of the cell, while the valence electrons relax, without spin, and the atoms and the other core electrons are held. That cost less the 1s level's depth is set against its mean over eight O, or two atoms of that metal, drawn at random from the perfect cell, and the difference is added to the initial-state shift. A defect's cell is aligned with the perfect one on the levels of the half of the atoms that lie furthest from the defect. The atoms described are any hydroxyl's O, the nearest metal to any H on metal and, where electrons are trapped, the nearby metal or pair of metals whose spheres gain most s electrons in r²SCAN. Beside an H, those must also match the metals that hold the electrons in our DFT code. If that leaves no O or no metal, the most changed one is added, which is that within 4 Å whose 1s level the defect moves most, up or down. In, Ga and Zn count as bonded to O within 2.65, 2.35 and 2.5 Å, and to H within 2.45, 2.2 and 2.25, and H to O within 1.3.", "film's_making": "The film is modelled by 6 cubic, periodic and stoichiometric cells of 150 atoms, with no surface and no hydrogen of their own. A learned potential cooled each from a melt, at 30 K/ps from 1,900 to 700 K, at no pressure. Most compositions were cooled more slowly, but those like this one then tend to crystallise. 2 more of this film's cells were dropped for beginning to crystallise. r²SCAN relaxed the cells to zero pressure, though a cube keeps a shear stress of about 1 GPa, and aged them: it put a vacancy (neutral, and +2) or a proton at each O, or a hydride beside each metal atom, relaxed, undid that and relaxed again, and kept any form that was over 0.04 eV lower with no O–O or metal–metal bond. A wider search can still find lower ones. A sputtered or ALD film isn't made so, and its structure may differ.", "known_errors": "An initial-state shift can have the wrong sign beside a defect: in our first 450 or so defects, r²SCAN's hole added 0.4 to 1.0 eV at a hydroxyl, and took 0.3 to 1.0 eV from a metal with trapped electrons, 0.2 ± 0.1 from a hydride's metal and 0.1 ± 0.2 from an O beside a vacancy. Beside a charged defect that was alone, with no free carriers, the shifts would be roughly 0.2 eV higher for each positive charge and lower for each negative one, which can be 100% of them, and that isn't added. The few drawn atoms leave the zero of the shifts with a hole unsure by about 0.04 eV, or 8% of a shift of 0.5 eV. In five defects' cells, a cutoff of 600 eV or four k-points moved r²SCAN's shifts by at most 0.01 eV, or 2% of their mean size. Between gases, such shifts were within about 5% of those of PySCF with all electrons, though each metal had only two or three gases. No larger cell was tried, and no second code has repeated a film.", "lab_check": "Against hydroxyls' measured O 1s shifts in eight crystalline hydroxides and oxyhydroxides, r²SCAN's were 14% (0.16 eV) off on average, mostly too small, which passes our bar of 25%. LAK's and HSE06's were 12% off. In amorphous InGaZnO₄, ZnGa₂O₄ and ZnAl₂O₄, seven separations of O 1s from a metal's line, less the same in that metal's own oxide, were 92% (0.23 eV) off in r²SCAN, which misses that bar, though the sources themselves scatter by 0.1 to 0.3 eV. The shifts of metal–metal bonds in GaSe and InSe had the right sign and were 33% too small, but are too few for a test. No shift at a vacancy or a hydride was checked.", "series": "XPS shifts: added H atoms in amorphous In–Zn oxide (In:Zn = 1:5)", "cell": {"name": "cell 3, site 128", "atoms_with_no_defect": "In12 Zn60 O78", "side_Å": 12.24, "film's_density_g/cm³": 5.92}, "charge": "−1", "hydrogen_is": "a hydroxyl", "atoms_within_4_Å_of_the_defect_or_described_below,_by_their_numbers_in_this_cell,_xyz_in_Å": "H 150: 0.00 0.00 0.00; O 128: -0.33 0.45 0.85; O 80: 0.44 -1.03 -1.27; Zn 48: -0.03 -0.89 2.34; Zn 41: -0.32 -2.54 -0.39; Zn 31: 0.49 2.42 0.93; In 11: -2.41 1.08 0.59; Zn 25: -1.03 -0.55 -2.44; O 100: -2.40 0.48 -1.43; O 105: -0.35 2.77 -1.15; O 118: 0.19 -2.64 1.52; O 107: 2.12 2.26 -0.10; In 2: 3.01 0.51 0.75; Zn 71: 2.26 -1.66 -1.75; O 146: 2.96 -1.58 0.28; O 76: -2.35 -2.61 -0.04; Zn 56: -1.65 2.13 -2.40; O 112: 0.94 2.15 2.87; O 99: -1.82 -1.16 3.06; Zn 44: 2.20 0.61 3.11; Zn 22: 2.10 -2.90 1.46; O 86: -2.31 1.94 2.46; O 138: -0.68 0.99 -3.74", "about_this_form": ["A wider search in r²SCAN has since found a lower form at this site and charge.", "In r²SCAN this form's highest filled level lies over the conduction edge or within 0.3 eV of it, so in a larger cell the band may take its electrons.", "Its H is bonded as at charge +1, and metals nearby trap the two further electrons. Except in Ga-rich films with no In, such forms nearly always lie over their site's form at +1 in HSE06, even with the Fermi level at the conduction edge.", "The film doesn't go back once this defect is undone, so its changes include a lasting rearrangement."], "atoms": [{"line": "O 1s of atom 128", "is": "a hydroxyl's O", "neighbours_(and_how_many_O_each_metal_has)": "Zn at 2.03 Å (4 O), Zn at 2.13 Å (5 O), In at 2.19 Å (5 O); H at 1.011 Å", "from_the_defect_Å": 1.01, "in_the_perfect_film": "Zn at 1.98 Å (4 O), Zn at 2.01 Å (4 O), In at 2.16 Å (5 O), In at 2.23 Å (5 O)", "moved_from_there_Å": 0.23, "initial-state_shift_in_r²SCAN_eV": 0.94, "of_which_the_change_from_the_perfect_film_eV": 0.74, "shift_with_the_hole_eV": {"r²SCAN": 1.4, "LAK": 1.54, "HSE06": 1.43}}, {"line": "In 3d of atom 2", "is": "a metal with a share of the trapped electrons", "neighbours": "O at 2.13, 2.14 and 2.15 Å; nearest metal Zn at 2.50 Å", "from_the_defect_Å": 3.14, "in_the_perfect_film": "O at 2.09, 2.11, 2.15, 2.23 and 2.25 Å; nearest metal Zn at 2.95 Å", "moved_from_there_Å": 1.88, "s_electrons_gained_in_r²SCAN": 0.21, "initial-state_shift_in_r²SCAN_eV": 0.17, "of_which_the_change_from_the_perfect_film_eV": -0.14, "shift_with_the_hole_eV": {"r²SCAN": -0.43, "LAK": -0.48, "HSE06": -0.45}}, {"line": "Zn 2p of atom 44", "is": "a metal with a share of the trapped electrons", "neighbours": "O at 1.94, 1.97 and 2.01 Å; nearest metal In at 2.50 Å", "from_the_defect_Å": 3.86, "in_the_perfect_film": "O at 1.96, 2.02, 2.05 and 2.20 Å; nearest metal Zn at 2.78 Å", "moved_from_there_Å": 1.03, "s_electrons_gained_in_r²SCAN": 0.11, "initial-state_shift_in_r²SCAN_eV": 0.6, "of_which_the_change_from_the_perfect_film_eV": 0.11, "shift_with_the_hole_eV": {"r²SCAN": -0.13, "LAK": -0.21, "HSE06": -0.2}}], "other_atoms_within_4_Å": {"columns": "the atom (and its neighbours), its distance from the defect in Å, its initial-state shift in r²SCAN, and the change in that from the perfect film, in eV", "rows": ["O 80 (Zn3, was InZn3) 1.69 -0.32 -0.89", "Zn 48 (4 O) 2.50 0.17 0.34", "Zn 41 (4 O) 2.59 -0.23 -0.20", "Zn 31 (5 O, was 4 O) 2.64 -0.23 -0.08", "In 11 (5 O) 2.70 0.47 0.08", "Zn 25 (4 O) 2.71 -0.09 -0.28", "O 100 (InZn3) 2.84 0.02 -0.01", "O 105 (InZn3, was InZn2) 3.02 -0.30 0.11", "O 118 (Zn4) 3.05 0.01 0.01", "O 107 (In2Zn2) 3.10 -0.32 -0.28", "Zn 71 (5 O, was 4 O) 3.31 -0.63 -0.76", "O 146 (InZn3) 3.37 -0.20 -0.52", "O 76 (InZn3) 3.51 0.01 -0.01", "Zn 56 (4 O) 3.61 -0.19 0.04", "O 112 (Zn4) 3.70 -0.26 0.08", "O 99 (Zn4) 3.74 0.15 0.06", "Zn 22 (4 O) 3.86 -0.28 -0.47", "O 86 (InZn3) 3.89 0.40 0.13", "O 138 (Zn4) 3.93 0.19 -0.01"]}, "initial-state_shifts_in_r²SCAN_of_the_cell's_77_O_other_than_a_hydroxyl's": {"mean_change_from_the_perfect_film_of_the_11_within_4_Å_eV": -0.12, "greatest_eV": {"here": 0.53, "at_the_same_sites_in_the_perfect_film": 0.75}, "number_over_+0.8_eV": {"here": 0, "at_the_same_sites_in_the_perfect_film": 0}}, "rough_addition_to_the_shifts_beside_the_defect_if_it_were_alone,_with_no_background_or_free_carriers,_as_a_point_charge_in_the_film's_calculated_static_permittivity_eV": -0.23, "mean_seconds_for_one_hole_on_16_vCPUs,_with_the_last_two_starting_from_r²SCAN's_orbitals": {"the start in PBEsol": 176, "r²SCAN": 293, "LAK": 439, "HSE06": 2110}, "run_times": ["r²SCAN ground state, with core levels and field gradients, in VASP, 2 runs (150 to 151 atoms): 383 to 429 s each on 16 vCPUs (AMD EPYC).", "single points with a core hole in r²SCAN, then LAK, then HSE06, in VASP, 3 runs (151 atoms): 2,174 to 3,589 s each on 16 vCPUs (AMD EPYC, Intel Xeon).", "LAK ground state, with core levels and field gradients, in VASP (151 atoms): 318 s on 16 vCPUs (AMD EPYC).", "HSE06 ground state, with core levels and field gradients, in VASP (151 atoms): 2,124 s on 16 vCPUs (AMD EPYC)."]}